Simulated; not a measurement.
{"formula": "Ca2CoZrO6", "space_group": "P2_1/c", "property": "effective masses", "method": {"name": "r²SCAN+U without spin–orbit coupling or phonons, as the bare bands' conductivity masses, averaged over each edge's carriers at 300 K", "program": "The DFT code and BoltzTraP2 26.3.1"}, "notes": ["A carrier's mass is the harmonic mean over directions.", "The distance to the next band is the least at one k-point, among the states within 0.1 eV of the edge.", "The masses are averaged over magnetic domains.", "The moments are held in their order, which a real crystal may have lost at 300 K. Another order, even of nearly the same energy, can halve or double a heavy mass.", "These masses can depend strongly on the U, and with the same U two codes differed by a quarter in one of our tests. Real carriers in such a crystal may hop as small polarons, which are left out.", "Coordinates of k are in the reciprocal axes of the conventional cell.", "The remaining notes are on the crystal's structure and ground state.", "In our tests on oxides, the gap in r²SCAN with a U missed measured ones by 0.5 eV on average, and was about as often too wide as too narrow.", "r²SCAN+U can choose the wrong magnetic order, or give one to a crystal that really has none."], "caution": "Some of these results are doubtful; see the notes after them.", "values": {"electron_mass_mₑ": 0.82, "electron_masses_by_direction_mₑ": {"along a": 0.61, "along b": 0.64, "normal to the ab plane": 2.1}, "electron_density_of_states_mass_mₑ": 1.2, "effective_density_of_conduction_states_at_300_K_per_cm3": 3.4e+19, "conduction_bottom_at": "Γ", "distance_to_the_next_conduction_band_of_its_spin_eV": 0.03, "hole_mass_mₑ": 5.0, "hole_masses_by_direction_mₑ": {"along a": 3.5, "along b": 4.4, "normal to the ab plane": 13}, "hole_density_of_states_mass_mₑ": 5.1, "effective_density_of_valence_states_at_300_K_per_cm3": 2.9e+20, "valence_top_at": "zone-boundary point k = (0.5, 0.5, 0)", "distance_to_the_next_valence_band_of_its_spin_eV": 0.05}, "structure": {"cell": {"a": 5.41, "b": 5.489, "c": 9.36, "beta": 124.81}, "sites": [["Ca", "4e", 0.2377, 0.0439, 0.7483], ["Co", "2a", 0, 0, 0], ["Zr", "2d", 0.5, 0, 0.5], ["O", "4e", 0.1525, 0.2208, 0.4578], ["O", "4e", 0.2355, 0.6984, 0.4574], ["O", "4e", 0.3186, 0.0214, 0.2374]], "relaxed_in": "r²SCAN+U (U = 2.3 eV on Co)", "starting_structure": "a guess, made by putting other elements into a known structure and scaling its cell"}, "ground_state": {"method": "r²SCAN+U", "program": "dft", "energy_above_hull_meV_per_atom": 65, "magnetic_order": "antiferromagnetic"}, "notes_on_the_results": {"notes": ["HSE06 puts the valence top at Γ, so the holes' masses may differ from these.", "The gap of these bands, 1.51 eV, is well under HSE06's, 2.75, but HSE06 can overstate the gaps of such compounds, so either may be the nearer."], "on_the_method": {"known_error": "We have no test on magnets or on bands as narrow as its holes', whose masses depend strongly on the functional and the U, and whose real carriers often hop as small polarons."}}, "run_times": {"this_property": ["r²SCAN+U single point with band energies, 5 runs (20 atoms, 180 k-points, spin-polarised): from 51 s (bands at 262 k-points) to 78 s (bands at 306 k-points) on 16 vCPUs (AMD EPYC), summing to 5.1 min.", "BoltzTraP2, band interpolation and Boltzmann transport (20 atoms, 22 bands, 650 irreducible k-points): 13 s on 4 vCPUs (AMD EPYC).", "Together these used 82 vCPU-minutes."]}}